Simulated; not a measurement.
{"formula": "PbO", "space_group": "P4/nmm", "property": "point defect", "of": {"defect": "Bi on Pb's site"}, "method": {"name": "HSE06 supercell at one k-point, with the atoms relaxed from where r²SCAN+rVV10 left them after a search in PBEsol, and corrected for its size, with r²SCAN+rVV10's changes of energy in a larger supercell of 100 atoms", "program": "VASP 6.6.1, with our DFT code for the band gap and the permittivities, and pydefect 0.10.1 for the correction", "known_error": "Twenty donors' levels were 0.13 eV from measured ones on average, but the eight deeper than 0.1 eV were 0.3 off and the worst 1.2; those tests had no larger supercell and no relaxation in the hybrid."}, "notes": ["Charges from +1 to −1 were calculated, in a supercell of 48 atoms whose images lie 10.2 Å apart. There, at one mean-value k-point, away from Γ, VASP relaxed eight defect structures with PBEsol, and then, with r²SCAN+rVV10, the best at each charge that the defect held. A relaxation stops, often at its first step in the second functional, once it is predicted to gain under 4 meV more in the first or 8 meV in the second, and that gain is counted. One that runs out of steps may have up to 50 meV left. The size correction (after Kumagai and Oba) uses a static permittivity of 8.5 to 19.5 by axis.", "No charge more positive than +1 was calculated, so this Bi was never pentavalent, and a level may be missing low in the gap. Only the nearest neighbours are listed, so longer bonds may be left out.", "A shallow level's depth isn't the hybrid's own, since the model takes its mass and permittivity from the study in r²SCAN.", "The remaining notes are on the crystal's structure and ground state.", "The gap in r²SCAN+rVV10 is typically 20 to 30% too narrow, by our tests."], "caution": "Some of these results are doubtful; see the notes after them.", "structure": {"origin_choice": 2, "cell": {"a": 3.979, "c": 5.012}, "sites": [["Pb", "2c", 0.25, 0.25, 0.2363], ["O", "2a", 0.75, 0.25, 0]], "relaxed_in": "r²SCAN+rVV10", "starting_structure": "a measured one from the Crystallography Open Database"}, "values": {"host_band_gap_eV": 1.96, "stable_charges": [1, 0], "further_charges_may_be_stable": true, "transition_levels": [{"charges": "+1/0", "above_valence_band_eV": 1.94, "below_conduction_band_eV": 0.02, "kind": "shallow donor"}]}, "ground_state": {"method": "r²SCAN+rVV10", "program": "our DFT code", "energy_above_hull_meV_per_atom": 0, "magnetic_order": "none"}, "notes_on_the_results": {"notes": ["VASP then relaxed the perfect cell and three of the defect's structures in HSE06, on the same lattice but without dispersion forces. The perfect cell's atoms moved by up to 0.02 Å, which gained 0.07 eV, and the defect's structures were given the same moves beforehand. The valence-band top is the perfect cell's highest level, moved by r²SCAN's step from its k-point to the true top. The gap of 1.96 eV is HSE06's by our DFT code on r²SCAN's structure, plus the 0.07 eV by which relaxing widened it at the cell's k-point. These values leave out spin–orbit coupling, which narrows the ground state's gap by 0.05 eV.", "With r²SCAN+rVV10, VASP also relaxed the states that are stable or nearly so in a larger supercell, of 100 atoms whose images lie 12.9 Å apart, and corrected them likewise. That changed their energies by −0.01 eV at +1. HSE06 wasn't run in that cell, and its energies at those charges are given the same changes.", "As the Fermi level rises through the gap, the defect's charge goes from +1 to 0. (+1/0) is shallow: no deeper state of its electron was found, and a hydrogen-like model with a calculated band mass of 0.34 free-electron masses binds it by roughly 0.021 eV. No negative state was found to be stable in the gap.", "Counting from the valence-band top, the study from r²SCAN+rVV10's energies, in HSE06's gap of 1.89 eV on r²SCAN's structure, has (+1/0) shallow, about 0.021 eV from the conduction-band bottom by a hydrogen-like model.", "At a charge of +1, it has 4 O at 2.17 Å, where Pb had 4 O at 2.31 Å.", "In HSE06 some of the charge is in a band at a charge of 0, so that state is left out.", "The defect's own relaxation in HSE06 gained 0.01 eV at +1 and 0.01 eV at −1.", "Spin–orbit coupling is left out, and could move a level in the 6p shell of Bi by half an eV or more, though hardly one in its 6s shell. At a charge of −1 the extra electrons spread widely from each of the search's usual starting structures that settled in PBEsol, whose conduction band lies too low. So two distorted starting structures were relaxed again at a k-point where that band lies 0.38 eV higher. The lowest structure that kept those electrons localised was relaxed in r²SCAN+rVV10 at the usual k-point, and kept them there too.", "These further numbers aren't settled. A state at a charge of 0 isn't counted, since some of the charge is in a band. If it is counted, then by HSE06's own states, at +1, 0 and −1, (+1/0) lies 0.49 eV inside the conduction band. The energy of so spread an electron depends on the cell. At its one k-point, the perfect crystal's lowest empty level lies 0.84 eV above the conduction-band bottom, and the electron gains up to 0.14 eV by exchange with itself."]}, "run_times": {"this_property": ["Our DFT code, r²SCAN single point, 2 runs (4 atoms): 4 s (108 k-points) and 4 s (490 k-points) on 4 vCPUs (Intel Xeon).", "Our DFT code, r²SCAN single point with band energies, 3 runs (4 atoms): from 3 s (108 k-points, bands at 89 k-points) to 5 s (216 k-points, bands at 4 k-points) on 4 vCPUs, summing to 12 s.", "Our DFT code, HSE06 single point with band energies (4 atoms, 108 k-points, bands at 1 k-point): 11 s on 16 vCPUs (AMD EPYC).", "Our DFT code, r²SCAN DFPT Γ-point phonons, permittivity and Born charges with their ground state (4 atoms, 192 k-points, further k-points of its own for the field's response): 22 s on 4 vCPUs (AMD EPYC).", "pydefect, finite-size charge corrections, 14 runs: 2 to 6 s each on 4 vCPUs (AMD EPYC), summing to 39 s.", "Its runs, timed or not, include those on the perfect crystal, and the semilocal search for the defect's structures."]}}